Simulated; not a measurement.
{"formula": "Cu3Al", "space_group": "Pm-3m", "property": "surface energy and work function", "of": {"face": "(1 1 1)", "termination": "Cu3Al, with Cu3Al at 2.10 Å beneath it as cut"}, "method": {"name": "r²SCAN on a slab", "program": "dft", "known_error": "In our r²SCAN tests, work functions were 0.2 eV too low on average and up to 0.7 (37 faces of 16 crystals), and five elements' mean surface energies within 21% of measurement; compounds' are untested."}, "notes": ["The surface stress is rough: in our test on one face of a metal, it went from 0.8 to 1.9 N/m with the mesh and the thickness.", "The cut breaks 26.1 Cu–Al (2.57 Å) and 26.1 Cu–Cu (2.57 Å) bonds per nm², for the two new faces together.", "The slab is bare and stoichiometric. A learned potential (PET-OMat) chose its cut and starting positions, from which r²SCAN relaxed it. A reconstruction may have been missed, and no other thickness was tried."], "values": {"surface_energy_J_per_m2": 1.47, "work_function_eV": 4.86, "tensile_surface_stress_averaged_over_directions_N_per_m": 2.5, "outer_atoms_move_out_from_slab_middle_A": {"Al": 0.08, "Cu": -0.04}}, "structure": {"cell": {"a": 3.642}, "sites": [["Cu", "3c", 0, 0.5, 0.5], ["Al", "1a", 0, 0, 0]], "relaxed_in": "r²SCAN", "starting_structure": "an ordered model of a disordered alloy, made by putting other elements into a structure from the Materials Project or the Crystallography Open Database and relaxing it with the learned potential PET-OMat", "slab": {"atoms": 28, "thickness_A": 14.7, "surface_cell": {"a": 5.15, "b": 5.15, "gamma": 60.0}}}, "ground_state": {"method": "r²SCAN", "program": "dft", "energy_above_hull_meV_per_atom": 11, "magnetic_order": "none"}, "notes_on_the_results": {"notes": ["The remaining notes are on the crystal's structure and ground state.", "The crystal lies 11 meV per atom above another structure of this formula, one from the Materials Project in space group Pmmn."]}, "run_times": {"this_property": ["The learned potential PET-OMat, first guess at the structure, which DFT may not use (4 atoms): 5 s on 4 vCPUs (AMD EPYC).", "The learned potential PET-OMat, screening and relaxations of candidate slabs, 3 runs (at most 112 atoms): from 25 s (1 face) to 79 s (8 faces) on 16 vCPUs, summing to 2.4 min.", "r²SCAN relaxation in a fixed cell, 2 runs (cell with vacuum): 14 s (16 atoms, 100 k-points, 4 steps) and 26 s (28 atoms, 49 k-points, 5 steps) on 4 vCPUs.", "r²SCAN relaxation in a fixed cell, 3 runs (cell with vacuum): from 38 s (24 atoms, 70 k-points, 4 steps) to 65 s (48 atoms, 35 k-points, 5 steps) on 16 vCPUs (AMD EPYC), summing to 2.4 min.", "r²SCAN single point, 6 runs: from 12 s (4 atoms, 4,050 k-points) to 37 s (8 atoms, 2,288 k-points) on 4 vCPUs, summing to 2.5 min.", "r²SCAN single point, 3 runs (cell with vacuum): from 35 s (24 atoms, 165 k-points) to 79 s (48 atoms, 88 k-points) on 16 vCPUs, summing to 3.2 min.", "Together these used 2.3 vCPU-hours.", "These runs were for 5 cuts of its faces together."]}}